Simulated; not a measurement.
{"formula": "MnNiAs4", "space_group": "P2/m", "property": "electric field gradients and quadrupole couplings", "method": {"name": "r²SCAN", "program": "our DFT code", "known_error": "In our tests on 74 crystals, none a known magnet or with a U, 83 quadrupole couplings lay typically 10% from the measured ones, but small ones can be far off, and in four salts with nearly degenerate d orbitals Fe's Mössbauer splittings were mostly 1.6 to 3 times too large."}, "notes": ["The gradients are for atoms at rest. Vzz is the tensor's principal value of largest size. A coupling is the size of eQVzz/h, for the isotope's tabulated quadrupole moment Q (Stone, IAEA, INDC(NDS)-0833, 2021). A site's number counts its element's sites in the structure's order.", "The gradient at Ni is less sure than the known error says. In our repeats of gradients over 0.3 × 10²¹ V/m² that passed our other checks, our DFT code's and VASP's sizes differed by over a quarter at 17 of 48 sites of Ni and 12 of 44 of Ir, against 4% of all others.", "The gradients are those of the magnetic state, whose order, uneven filling of the orbitals or slight distortion can give a site a gradient or an asymmetry that the structure's symmetry forbids. Where it makes a site's atoms differ, the largest is given. An NQR line leaves out the hyperfine field of that order, which would split it.", "The remaining notes are on the crystal's structure and ground state.", "r²SCAN can give a metal moments that are too large, or that the real one lacks, and can choose the wrong order."], "caution": "Some of these results are doubtful; see the notes after them.", "structure": {"cell": {"a": 4.97, "b": 3.476, "c": 5.971, "beta": 90.11}, "sites": [["Mn", "1a", 0, 0, 0], ["Ni", "1h", 0.5, 0.5, 0.5], ["As", "2m", 0.2002, 0, 0.38], ["As", "2n", 0.315, 0.5, 0.8637]], "relaxed_in": "r²SCAN", "starting_structure": "a calculated one from the Open Quantum Materials Database"}, "values": {"sites": {"Mn": {"Vzz_1e21_V_per_m2": 1.86, "asymmetry": 0.56, "isotope": "55Mn", "quadrupole_coupling_size_MHz": 14.8, "highest_NQR_line_MHz": 4.22}, "Ni": {"Vzz_1e21_V_per_m2": 1.06, "asymmetry": 0.59, "isotope": "61Ni", "quadrupole_coupling_size_MHz": 4.17, "highest_NQR_line_MHz": 2.2}, "As1": {"Vzz_1e21_V_per_m2": -10.1, "asymmetry": 0.65, "Vzz_axis": "towards a neighbouring Mn", "isotope": "75As", "quadrupole_coupling_size_MHz": 76.3, "highest_NQR_line_MHz": 40.7}, "As2": {"Vzz_1e21_V_per_m2": 10.8, "asymmetry": 0.45, "Vzz_axis": "towards a neighbouring As", "isotope": "75As", "quadrupole_coupling_size_MHz": 81.6, "highest_NQR_line_MHz": 42.1}}}, "ground_state": {"method": "r²SCAN", "program": "our DFT code", "energy_above_hull_meV_per_atom": 27, "magnetic_order": "antiferromagnetic"}, "notes_on_the_results": {"notes": ["By Löwdin's projections, As1's p orbital along the axis of Vzz holds 1.28 electrons, and the two across it 1.11 each on average; As2's p orbital along the axis of Vzz holds 1.04 electrons, and the two across it 1.26 each on average. These counts move charge from anions to cations, so they compare only between sites with like neighbours, and to about 0.03 electron. In our tests such counts followed large changes of a gradient, but not always those of about 10%.", "At Mn and Ni, a coarser mesh of k-points may change the gradient by up to a quarter, or by 0.04 × 10²¹ V/m² where it is small.", "The remaining notes are on the crystal's structure and ground state.", "The crystal's relaxation moved far from the starting structure."]}, "run_times": {"this_property": ["Our DFT code, r²SCAN single point with electric field gradients, 2 runs (12 atoms, spin-polarised): 36 s (440 k-points) and 79 s (882 k-points) on 16 vCPUs (AMD EPYC).", "Our DFT code, r²SCAN single point (12 atoms, 440 k-points, spin-polarised): 52 s on 16 vCPUs (AMD EPYC).", "Together these used 45 vCPU-minutes."]}}